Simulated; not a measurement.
{"formula": "Ba2NdRuO6", "space_group": "Fm-3m", "property": "Bader charges", "method": {"name": "r²SCAN, with Bader's analysis of the density", "program": "our DFT code", "known_error": "In our tests on ten compounds of lanthanides with 4f in the core, our DFT code's charge on the lanthanide was 0.03 to 0.08 e higher than VASP's, and no other element's differed by more."}, "notes": ["A Bader charge is not an oxidation state: in a salt it's usually smaller, and in an alloy it also counts how the atoms share the space.", "Our own script averages the atoms' charges, and gives any maximum of the density on a bond between two like atoms of a non-metal or metalloid to those atoms.", "The remaining notes are on the crystal's structure and ground state.", "Nd is calculated as trivalent, with its 4f electrons held in the core, so their moment and levels are left out. Its PAW file is pslibrary's, regenerated with an added f projector that was set by agreement with VASP.", "r²SCAN can choose the wrong magnetic order, or give one to a crystal that really has none."], "caution": "The crystal's structure or ground state is in some doubt; see the notes after the results.", "structure": {"cell": {"a": 8.516}, "sites": [["Ba", "8c", 0.25, 0.25, 0.25], ["Nd", "4a", 0, 0, 0], ["Ru", "4b", 0.5, 0.5, 0.5], ["O", "24e", 0.2708, 0, 0]], "relaxed_in": "r²SCAN", "starting_structure": "a calculated one from the Materials Project"}, "values": {"mean_charges_e": {"Ba": 1.59, "Nd": 2.14, "Ru": 2.16, "O": -1.25}, "mean_basin_volumes_Å3": {"Ba": 23.6, "Nd": 15.4, "Ru": 9.6, "O": 13.7}}, "ground_state": {"method": "r²SCAN", "program": "our DFT code", "energy_above_hull_meV_per_atom": 0, "magnetic_order_without_4f_moments": "antiferromagnetic"}, "notes_on_the_results": {"notes": ["The remaining notes are on the crystal's structure and ground state.", "Without a U, the gap in r²SCAN of a compound with moments on an open d shell can be several times too narrow.", "The ground state leaves out spin–orbit coupling, which is strong on Ru, and can change or remove the moments, and with them the order and any gap."]}, "run_times": {"this_property": ["Our DFT code, r²SCAN single point with Bader charges (20 atoms, 108 k-points, spin-polarised): 58 s on 4 vCPUs (AMD EPYC)."]}}